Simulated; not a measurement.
{"formula": "SrCaRh4", "space_group": "F-43m", "property": "plasma frequency and Fermi velocity", "method": {"name": "r²SCAN", "program": "The DFT code and BoltzTraP2 26.3.1", "known_error": "In our tests on 28 metals, its plasma frequencies missed the measured ones by 13% in the median and were mostly too high, most of all in the magnets Fe and FeSn, at 1.7 and 2.6 times the measured."}, "notes": ["BoltzTraP2 interpolated the bands from 165 irreducible k-points. The sums over the Fermi surface are at 300 K, without spin–orbit coupling. The plasma frequency is Drude's, unscreened. All electrons are taken to have one mean free path λ, which isn't calculated. Correlations that make electrons heavier are left out."], "values": {"plasma_frequency_eV": 4.65, "rms_fermi_velocity_1e5_m_per_s": 3.49, "resistivity_times_mean_free_path_1e-16_ohm_m2": 9.56}, "structure": {"cell": {"a": 7.6}, "sites": [["Sr", "4a", 0, 0, 0], ["Ca", "4c", 0.25, 0.25, 0.25], ["Rh", "16e", 0.6247, 0.6247, 0.6247]], "relaxed_in": "r²SCAN", "starting_structure": "a calculated one from the Alexandria database"}, "ground_state": {"method": "r²SCAN", "program": "dft", "energy_above_hull_meV_per_atom": 18, "magnetic_order": "none"}, "notes_on_the_results": {"notes": ["On their own k-mesh, these sums have 1.24 states per eV and atom at the Fermi level."]}, "run_times": {"this_property": ["r²SCAN single point with band energies, 5 runs (6 atoms, 432 k-points): from 10 s (bands at 35 k-points) to 37 s (bands at 320 k-points) on 4 vCPUs (AMD EPYC), summing to 1.9 min.", "BoltzTraP2, band interpolation and Boltzmann transport, 3 runs (6 atoms, 12 bands): from 9 s (165 irreducible k-points) to 13 s (72 irreducible k-points) on 4 vCPUs (AMD EPYC), summing to 32 s.", "Together these used 9.7 vCPU-minutes."]}}